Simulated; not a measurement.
{"film": "amorphous SiO₂ with one OH group to six Si", "gas": "Ne", "method": "Plane-wave PAW DFT in VASP 6.6.1, at Γ, in fixed periodic cells with one neutral molecule or atom of the gas. The learned potential PET-MAD-S 1.6, with D3, proposed the sites and paths, and chose the optimiser's steps. Any structure here was then relaxed on r²SCAN+rVV10's own forces, with a cutoff of 400 eV and VASP's standard PAW datasets for most non-metals. Those settings also gave the vibrations, and leave multiple bonds such as N₂'s about 1% too long. Energies are single points at those structures, with more accurate datasets and a cutoff of 600 eV, in r²SCAN+rVV10, rev-vdW-DF2, PBE0-D3(BJ) and r²SCAN. The last lacks long-range dispersion, and any of them may prefer another site or path than the first's. Spin is assumed to be absent. Energies have no zero-point or thermal term, unless they say so.", "cells": "The film is modelled by 5 periodic cells, with no surface, which were chosen from 12 for a low energy and a wide gap. Each was built from chosen groups, with no dangling bond, by Wooten, Winer and Weaire's bond switching on our own rough springs, at a chosen 2.15 g/cm³, so its chemistry is assumed, and a deposited film has more defects. The learned potential PET-MAD-S 1.6 then relaxed each, with or without a brief anneal, and kept whichever of 60 or more local disturbances lowered it, and r²SCAN+rVV10 relaxed it to zero stress. This case tried 5 of them, with their atoms relaxed again in VASP.", "check_against_measurements": "This case has no verdict of its own. r²SCAN+rVV10's medians, with zero-point energy, were compared with measurements by marks that were set beforehand. For He, Ne, H₂, O₂, Ar and N₂ in plain, melt-quenched amorphous SiO₂ they're 0.07 eV from silica glass's heats of solution on average, and five bind too strongly. That passes the mark of 0.1 eV, but is 64% of their mean size, so it shows little more than that they're small. SiO₂ of ordinary density that was built by bond switching does the same.", "known_errors": "These are in r²SCAN+rVV10, with percentages of the values' mean size. A case's cells scatter by 0.12 eV (33%) on average, as a standard deviation, so a median of five is itself rough. In cells of 22 films, nearly all of light elements, eight k-points, relaxing at the final settings, or single points in a second code (our DFT code) each moved the value by at most 0.006 eV (under 2%) on average, as did eight copies of the cell with one molecule, in the learned potential. A harder search from another seed found a site more than 0.05 eV lower in 1 of 30 cells, by 0.38 eV (57% of that one).", "film_alone": {"atoms_in_a_cell": {"Si": 36, "O": 75, "H": 6}, "density_g_per_cm3": 2.19, "median_gap_at_Γ_eV": {"r²SCAN+rVV10": 6.13, "rev-vdW-DF2": 5.36, "PBE0-D3(BJ)": 8.2, "r²SCAN": 6.26}}, "definitions": "A cell's energy of solution is that of moving one molecule or atom from the vacuum to the lowest site found in that cell, and is negative where it binds. The gas has to stay whole, with no new covalent bond, though it may bind to a metal's ion, and H₂O, NH₃, HF and H₂ to any cation. The potential relaxed it from dozens of starts in each cell, and r²SCAN+rVV10 from the lowest few of those. A real film also has rare sites that cells so small lack, which could hold the first of a gas more tightly. The gas's vibrations are harmonic, with the film held. One whose force constant is negative or under 0.05 eV/Å² is listed as soft, and is raised to that wherever it's used. The film's strain energy is that of its atoms as they stand, with the gas taken away, minus the relaxed film's. Two of the film's atoms count as bonded up to 0.33 Å beyond their covalent radii's sum, but not a metal to a metal, Si or Ge, nor two cations that only share an edge. A bond is listed as broken or made only if their distance also changes by more than 0.5 Å.", "cells_with_a_value": 5, "median_energy_of_solution_eV": {"r²SCAN+rVV10": -0.16, "rev-vdW-DF2": -0.11, "PBE0-D3(BJ)": -0.09, "r²SCAN": -0.07}, "methods_with_dispersion_agree": {"on_the_sign": true, "spread_eV": 0.07, "as_a_percent_of_r²SCAN+rVV10's": 44}, "r²SCAN+rVV10's_median_with_the_gas's_zero-point_energy_eV": -0.15, "by_cell": {"cell 1": {"energy_above_the_free_gas_eV": {"r²SCAN+rVV10": -0.17, "rev-vdW-DF2": -0.09, "PBE0-D3(BJ)": -0.07, "r²SCAN": -0.07}, "r²SCAN+rVV10": {"zero-point_energy_above_the_free_gas's_eV": 0.01, "gas's_wavenumbers_per_cm": [50, 60, 90], "nearest_contacts_Å": "Ne···O 2.94, Ne···O 3.04, Ne···O 3.11, Ne···O 3.12, Ne···O 3.14, Ne···O 3.20", "gas's_Bader_charge": -0.02, "from_its_centre_to_the_untouched_film's_nearest_atom_Å": 2.92, "film's_largest_move_Å": "O 0.03", "film's_strain_energy_eV": 0.0, "film's_bonds_changed": "none", "film's_atoms_within_4_Å_of_that_centre": "O 2.69 0.85 0.83; O -2.96 0.48 0.48; O -2.43 -1.10 -1.61; O 0.13 2.28 -2.12; O 2.21 0.72 -2.12; O 0.75 -3.02 -0.76; O -0.20 -1.59 -2.83; O 0.94 2.66 1.65; Si -3.11 0.30 -1.13; O -1.67 2.54 1.38; O -2.41 1.54 -1.93; Si 2.34 2.43 0.86; H 0.65 1.29 3.18; Si 1.74 2.25 -2.04; O 0.56 -2.98 1.88; Si 0.95 -2.60 -2.30; O 2.18 2.94 -0.66; Si -3.04 1.72 1.53; Si -0.42 3.53 1.46; Si -1.29 2.27 -2.86; Si -1.82 -1.64 -3.01; O 0.06 0.85 3.80; O 2.38 -1.89 -2.44"}}, "cell 2": {"energy_above_the_free_gas_eV": {"r²SCAN+rVV10": -0.15, "rev-vdW-DF2": -0.12, "PBE0-D3(BJ)": -0.11, "r²SCAN": -0.07}, "r²SCAN+rVV10": {"zero-point_energy_above_the_free_gas's_eV": 0.01, "gas's_wavenumbers_per_cm": ["soft", "soft", 50], "nearest_contacts_Å": "Ne···O 3.27, Ne···O 3.28, Ne···O 3.28, Ne···O 3.34, Ne···O 3.38, Ne···O 3.43", "gas's_Bader_charge": -0.01, "from_its_centre_to_the_untouched_film's_nearest_atom_Å": 3.27, "film's_largest_move_Å": "O 0.02", "film's_strain_energy_eV": 0.0, "film's_bonds_changed": "none", "film's_atoms_within_4_Å_of_that_centre": "O 2.10 -1.25 2.17; O 1.27 1.23 2.77; O 1.46 1.77 -2.35; O 0.01 3.24 -0.81; O -1.16 1.40 -2.85; O 3.01 -1.63 -0.24; Si 1.53 2.98 -1.28; O 2.56 2.55 -0.11; Si 0.37 1.21 -3.39; O 0.56 -0.38 -3.56; O -3.36 0.17 1.44; O -2.50 -2.37 1.47; O -1.95 2.07 2.61; Si 2.03 -0.10 3.30; Si 3.04 -2.21 1.27"}}, "cell 3": {"energy_above_the_free_gas_eV": {"r²SCAN+rVV10": -0.16, "rev-vdW-DF2": -0.11, "PBE0-D3(BJ)": -0.09, "r²SCAN": -0.07}, "r²SCAN+rVV10": {"zero-point_energy_above_the_free_gas's_eV": 0.01, "gas's_wavenumbers_per_cm": ["soft", 40, 70], "nearest_contacts_Å": "Ne···O 3.04, Ne···O 3.08, Ne···O 3.14, Ne···O 3.28, Ne···O 3.37, Ne···O 3.39", "gas's_Bader_charge": -0.01, "from_its_centre_to_the_untouched_film's_nearest_atom_Å": 3.03, "film's_largest_move_Å": "O 0.02", "film's_strain_energy_eV": 0.0, "film's_bonds_changed": "none", "film's_atoms_within_4_Å_of_that_centre": "O -0.25 -1.04 2.85; O 0.00 1.94 -2.39; O 1.76 -0.90 -2.44; O 3.25 -0.15 -0.47; O 0.73 -3.06 -1.21; O 1.30 2.45 1.96; O 1.94 -2.20 1.79; O -1.55 1.35 2.85; Si 1.34 -1.31 3.00; O 1.56 3.17 -0.61; O -3.04 -1.42 -1.26; O -2.11 0.42 -2.89; Si 1.01 -2.30 -2.60; Si 3.01 0.03 -2.07; O 2.04 0.13 3.04; Si 1.44 2.63 -2.13; Si -1.41 -0.13 3.51; O 2.62 1.56 -2.40; O -2.81 -2.48 1.12; Si 1.12 3.64 0.88; O -0.42 -2.06 -3.31; Si -1.36 1.82 -3.27; Si 2.53 1.60 2.63"}}, "cell 4": {"energy_above_the_free_gas_eV": {"r²SCAN+rVV10": -0.16, "rev-vdW-DF2": -0.11, "PBE0-D3(BJ)": -0.09, "r²SCAN": -0.07}, "r²SCAN+rVV10": {"zero-point_energy_above_the_free_gas's_eV": 0.01, "gas's_wavenumbers_per_cm": [30, 40, 70], "nearest_contacts_Å": "Ne···H 3.01, Ne···O 3.04, Ne···O 3.16, Ne···O 3.24, Ne···O 3.25, Ne···O 3.29", "gas's_Bader_charge": -0.01, "from_its_centre_to_the_untouched_film's_nearest_atom_Å": 3.01, "film's_largest_move_Å": "O 0.01", "film's_strain_energy_eV": 0.0, "film's_bonds_changed": "none", "film's_atoms_within_4_Å_of_that_centre": "H 1.46 2.29 -1.28; O -0.37 -2.71 -1.33; O -2.17 2.25 0.46; O -0.70 -1.10 2.96; O 0.25 3.09 0.98; O 2.18 2.37 -0.65; O -0.48 2.87 -1.54; O -1.37 -2.80 1.10; O 1.51 0.35 2.99; Si -1.00 3.24 -0.02; Si -1.61 -3.24 -0.43; O -0.89 1.11 -3.41; Si 1.86 3.13 0.74; Si 0.41 -2.61 -2.74; O -2.63 -0.72 -2.71; Si 0.29 -0.20 3.88; O -0.25 -1.44 -3.62; O 1.97 -2.33 -2.45; Si -1.30 -2.57 2.68"}}, "cell 5": {"energy_above_the_free_gas_eV": {"r²SCAN+rVV10": -0.17, "rev-vdW-DF2": -0.11, "PBE0-D3(BJ)": -0.09, "r²SCAN": -0.08}, "r²SCAN+rVV10": {"zero-point_energy_above_the_free_gas's_eV": 0.01, "gas's_wavenumbers_per_cm": [30, 60, 60], "nearest_contacts_Å": "Ne···O 3.15, Ne···O 3.16, Ne···O 3.23, Ne···O 3.26, Ne···O 3.26, Ne···O 3.34", "gas's_Bader_charge": -0.01, "from_its_centre_to_the_untouched_film's_nearest_atom_Å": 3.15, "film's_largest_move_Å": "H 0.03", "film's_strain_energy_eV": 0.0, "film's_bonds_changed": "none", "film's_atoms_within_4_Å_of_that_centre": "O -0.25 -2.37 -2.06; O 1.71 1.59 -2.13; O -0.77 -1.36 2.83; O -0.84 1.75 -2.62; O -2.19 -2.42 -0.13; O -0.07 2.85 1.74; O 2.20 -1.39 -2.11; O 0.81 0.63 3.20; Si -1.82 -2.32 -1.72; O -2.45 -0.96 -2.29; Si 0.59 1.30 -3.25; Si 0.89 -1.68 -3.00; Si 0.69 -0.98 3.39; O 1.79 -1.78 2.56; O 0.40 -0.27 -3.57; O 2.97 -2.10 0.31; Si 0.75 2.22 3.02; O 3.60 1.39 -0.37; O -3.25 -1.12 1.82; H -3.50 0.90 1.63"}}}, "run_times": ["r²SCAN+rVV10 relaxation and vibrations of the free gas, in VASP (1 atoms): 50 s on 16 vCPUs (AMD EPYC).", "single points in r²SCAN+rVV10, then rev-vdW-DF2, then r²SCAN, then PBE0-D3(BJ), in VASP, 16 runs (1 to 118 atoms): 209 to 1,855 s each on 16 vCPUs (AMD EPYC, Intel Xeon).", "r²SCAN+rVV10 relaxation of the film alone, in VASP, 6 runs (117 atoms): 204 to 389 s each on 16 vCPUs (AMD EPYC, Intel Xeon).", "the search for sites and paths with the learned potential PET-MAD-S 1.6, 5 runs (118 atoms): 1,354 to 3,107 s each on 16 vCPUs (AMD EPYC, Intel Xeon).", "r²SCAN+rVV10 relaxation of the gas at a site, in VASP, 20 runs (118 atoms): 177 to 775 s each on 16 vCPUs (AMD EPYC, Intel Xeon).", "r²SCAN+rVV10 search for the saddle at a top, in VASP, 29 runs (118 atoms): 336 to 1,207 s each on 16 vCPUs (AMD EPYC, Intel Xeon).", "r²SCAN+rVV10 relaxations from both sides of the highest top, in VASP, 5 runs (118 atoms): 1,015 to 2,837 s each on 16 vCPUs (AMD EPYC).", "single points in r²SCAN+rVV10, in VASP, 10 runs (117 atoms): 232 to 466 s each on 16 vCPUs (AMD EPYC, Intel Xeon).", "r²SCAN+rVV10 vibrations of the gas in the held film, in VASP, 10 runs (118 atoms): 478 to 791 s each on 16 vCPUs (AMD EPYC, Intel Xeon)."]}